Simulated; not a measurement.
{"conductor": "W (bcc)", "boundary": "Σ7 (321)[-111] symmetric tilt boundary", "disorientation_deg": 38.2, "guest": "H", "series": ["The resistance that guests add to the Σ7 (321)[-111] symmetric tilt boundary of W (bcc)", "The resistance that H adds to conductors' grain boundaries"], "method": "Landauer transmission at zero bias between two semi-infinite perfect crystals, from plane-wave PAW DFT in our DFT code, in r²SCAN, PBEsol, LAK (the meta-GGA of Lebeda, Aschebrock and Kümmel) and PBEsol+SOC (with spin–orbit coupling), all on one structure. The junction's potential comes from a slab of 60 atoms, with about 15 Å or more of each crystal, k-points that span 38 Å or more, a Gaussian smearing of 0.1 eV and no search for lower electronic states. Each crystal's potential comes from a bulk run of its own. The plane waves fade out smoothly around 510 eV in r²SCAN, 480 eV in PBEsol, 570 eV in LAK and 480 eV in PBEsol+SOC. The conductance per area, G, is averaged over the electrons' energies at 300 K, with the atoms at rest, and is summed over 1,802 inequivalent k-points in r²SCAN, which the program refined. With G₁ and G₂ the perfect crystals' ballistic conductances, the specific resistance is 1/G − (1/G₁ + 1/G₂)/2, a formula that takes the arriving electrons' directions to be randomised. 1 fΩ m² is 10⁻¹⁵ Ω m². Those sizes and methods are of the cell with 5.32 guests per nm². The clean boundary has the same cutoffs, in its own repeat.", "structure_found_by": "The clean boundary is flat, ordered and at 0 K. 3,081 trials on interatomic potentials, ranked by the learned potential PET-MAD, proposed its forms. r²SCAN relaxed the best in a periodic bicrystal, whose boundaries are about 13 Å apart, and this is the lowest that ended soundly, or the simplest that ties with it. It was then set between two perfect crystals at r²SCAN's lattice, which were held at the offset of that bicrystal's grains, and r²SCAN relaxed the 20 Å between them again, in a slab with about 7 Å or more of each. At 1.06 guests per nm², a learned potential proposed the guest's sites, r²SCAN relaxed 7 of them, and the lowest sound one was taken. Each denser cell starts from that site in a smaller repeat, with no new search, so it needn't be the lowest form at its coverage, and whether it would form wasn't calculated. Every cell was relaxed as a bicrystal with guests at one of its two boundaries, whose grains could part and slide, and then between perfect crystals as the clean one was. The guests are an ordered array, and not a random one. The dilute guest had no moment over 0.1 μB, so no cell has spin.", "tests": "On 15 ordered grain boundaries in 11 conductors, 25 Å of each crystal in the slab changed the resistance by at most 0.5%. Relaxing a region about 10 Å thicker around each of those boundaries changed its resistance by at most 2%. As a second code, SIESTA with TBtrans repeated 200 of our smaller ordered boundaries in PBEsol, on the same structures and by the same formula. Of those, 95 had a guest, and 183 were drawn at random. It gave no result on 2 more. Our DFT code's whole resistance differed from SIESTA's by a median 1.3%, and by at most 20%. In seven null tests, in which the guest was the host's own atom in a shaken supercell, the resistance came within 1.5% of the clean boundary's, and our margin for a real change is twice that. Without the refined run, what the guests add in the main method moved by a median 0.2% of the clean boundary's resistance, and by at most 3%, in 51 cells of 19 cases. A null test at copper's coherent twin was then 3.6% off, so without that run the margin is 7% at a boundary that reflects under a tenth.", "lab_check": "We found no usable measurement of what a known amount of an impurity adds to a boundary's resistance. On elemental metals' clean boundaries this method missed its lab check, as in earlier studies, since real polycrystals resisted up to several times as much.", "the_dilute_site": {"about": "In r²SCAN, PBEsol and RPBE, on r²SCAN's structures, scaled to each method's lattice, at a fixed length and at 0 K. A negative energy favours the boundary over the guest's lowest site in the bulk. In 20 tests, twice the area moved such an energy by about 0.04 eV on average (3 to 6% of the mean size), and by 0.2 eV at most. The lab check above isn't of these energies.", "sort": "an added atom", "distance_from_the_boundary's_plane_A": 0.88, "segregation_energy_eV": {"r²SCAN": -1.01, "PBEsol": -1.02, "RPBE": -0.96}}, "by_coverage": [{"guests_per_nm2": 1.06, "guests'_spacing_along_their_rows_and_between_those_A": [9.4, 10.1], "doubts": ["Some of these results are doubtful; see the notes after them."], "results": {"r²SCAN": {"specific_resistance_fOhm_m2": 1.16, "conductance_per_fOhm_m2": 0.4235, "perfect_crystal's_ballistic_conductance_per_fOhm_m2": 0.832, "percent_of_channels_reflected": 49.1, "program's_estimate_of_the_k_sum's_error_in_the_conductance_percent": 0.8}, "PBEsol": {"specific_resistance_fOhm_m2": 1.08, "conductance_per_fOhm_m2": 0.4594, "perfect_crystal's_ballistic_conductance_per_fOhm_m2": 0.915, "percent_of_channels_reflected": 49.8, "program's_estimate_of_the_k_sum's_error_in_the_conductance_percent": 0.7}, "LAK": {"specific_resistance_fOhm_m2": 1.33, "conductance_per_fOhm_m2": 0.3692, "perfect_crystal's_ballistic_conductance_per_fOhm_m2": 0.725, "percent_of_channels_reflected": 49.1, "program's_estimate_of_the_k_sum's_error_in_the_conductance_percent": 0.7}, "PBEsol+SOC": {"specific_resistance_fOhm_m2": 1.28, "conductance_per_fOhm_m2": 0.3898, "perfect_crystal's_ballistic_conductance_per_fOhm_m2": 0.776, "percent_of_channels_reflected": 49.7, "program's_estimate_of_the_k_sum's_error_in_the_conductance_percent": 0.8}}, "clean_boundary's_specific_resistance_fOhm_m2": {"r²SCAN": 1.17, "PBEsol": 1.1, "LAK": 1.37, "PBEsol+SOC": 1.28}, "added_resistance_fOhm_m2": {"r²SCAN": -0.01, "PBEsol": -0.02, "LAK": -0.04, "PBEsol+SOC": -0.01}, "added_as_percent_of_the_clean": {"r²SCAN": -1, "PBEsol": -2, "LAK": -3, "PBEsol+SOC": -1}, "agreement": "The change is within our margin of 3% in some of the methods.", "in_r²SCAN": {"guest's_neighbours_within_1.25_times_its_shortest_bonds_A": {"W": [1.91, 1.99, 2.04, 2.12]}, "widening_over_the_clean_boundary_A": 0.02, "grains'_slide_from_the_start_A": 0.02, "largest_change_in_a_distance_under_3.5_A_from_the_start_A": 0.02, "guest's_Bader_charge_e": -0.49}, "notes_on_the_results": {"doubts": ["In r²SCAN and PBEsol and LAK and PBEsol+SOC this cell or the clean one lacks the second, refined self-consistent run, so their difference is less sure."]}}, {"guests_per_nm2": 2.66, "guests'_spacing_along_their_rows_and_between_those_A": [5.5, 6.8], "doubts": ["Some of these results are doubtful; see the notes after them."], "results": {"r²SCAN": {"specific_resistance_fOhm_m2": 1.16, "conductance_per_fOhm_m2": 0.4222, "perfect_crystal's_ballistic_conductance_per_fOhm_m2": 0.829, "percent_of_channels_reflected": 49.1, "program's_estimate_of_the_k_sum's_error_in_the_conductance_percent": 0.7}, "PBEsol": {"specific_resistance_fOhm_m2": 1.09, "conductance_per_fOhm_m2": 0.4585, "perfect_crystal's_ballistic_conductance_per_fOhm_m2": 0.913, "percent_of_channels_reflected": 49.8, "program's_estimate_of_the_k_sum's_error_in_the_conductance_percent": 0.7}, "LAK": {"specific_resistance_fOhm_m2": 1.32, "conductance_per_fOhm_m2": 0.3703, "perfect_crystal's_ballistic_conductance_per_fOhm_m2": 0.724, "percent_of_channels_reflected": 48.9, "program's_estimate_of_the_k_sum's_error_in_the_conductance_percent": 0.6}, "PBEsol+SOC": {"specific_resistance_fOhm_m2": 1.28, "conductance_per_fOhm_m2": 0.3893, "perfect_crystal's_ballistic_conductance_per_fOhm_m2": 0.775, "percent_of_channels_reflected": 49.8, "program's_estimate_of_the_k_sum's_error_in_the_conductance_percent": 0.7}}, "clean_boundary's_specific_resistance_fOhm_m2": {"r²SCAN": 1.17, "PBEsol": 1.1, "LAK": 1.37, "PBEsol+SOC": 1.28}, "added_resistance_fOhm_m2": {"r²SCAN": -0.01, "PBEsol": -0.02, "LAK": -0.05, "PBEsol+SOC": 0.0}, "added_as_percent_of_the_clean": {"r²SCAN": -1, "PBEsol": -2, "LAK": -4, "PBEsol+SOC": 0}, "agreement": "The change is within our margin of 3% in some of the methods.", "in_r²SCAN": {"guest's_neighbours_within_1.25_times_its_shortest_bonds_A": {"W": [1.91, 1.99, 2.05, 2.14]}, "widening_over_the_clean_boundary_A": 0.04, "grains'_slide_from_the_start_A": 0.07, "largest_change_in_a_distance_under_3.5_A_from_the_start_A": 0.05, "guest's_Bader_charge_e": -0.49}, "notes_on_the_results": {"doubts": ["In r²SCAN and PBEsol and LAK and PBEsol+SOC this cell or the clean one lacks the second, refined self-consistent run, so their difference is less sure.", "In the transmission's longer slab r²SCAN leaves a force of 0.11 eV/Å on a relaxed atom."]}}, {"guests_per_nm2": 5.32, "guests'_spacing_along_their_rows_and_between_those_A": [2.7, 6.8], "doubts": ["Some of these results are doubtful; see the notes after them."], "results": {"r²SCAN": {"specific_resistance_fOhm_m2": 1.17, "conductance_per_fOhm_m2": 0.4207, "perfect_crystal's_ballistic_conductance_per_fOhm_m2": 0.83, "percent_of_channels_reflected": 49.3, "program's_estimate_of_the_k_sum's_error_in_the_conductance_percent": 0.7}, "PBEsol": {"specific_resistance_fOhm_m2": 1.09, "conductance_per_fOhm_m2": 0.4572, "perfect_crystal's_ballistic_conductance_per_fOhm_m2": 0.914, "percent_of_channels_reflected": 50.0, "program's_estimate_of_the_k_sum's_error_in_the_conductance_percent": 0.7}, "LAK": {"specific_resistance_fOhm_m2": 1.33, "conductance_per_fOhm_m2": 0.3687, "perfect_crystal's_ballistic_conductance_per_fOhm_m2": 0.726, "percent_of_channels_reflected": 49.2, "program's_estimate_of_the_k_sum's_error_in_the_conductance_percent": 0.7}, "PBEsol+SOC": {"specific_resistance_fOhm_m2": 1.29, "conductance_per_fOhm_m2": 0.3873, "perfect_crystal's_ballistic_conductance_per_fOhm_m2": 0.775, "percent_of_channels_reflected": 50.1, "program's_estimate_of_the_k_sum's_error_in_the_conductance_percent": 0.7}}, "clean_boundary's_specific_resistance_fOhm_m2": {"r²SCAN": 1.17, "PBEsol": 1.1, "LAK": 1.37, "PBEsol+SOC": 1.28}, "added_resistance_fOhm_m2": {"r²SCAN": 0.0, "PBEsol": -0.01, "LAK": -0.04, "PBEsol+SOC": 0.01}, "added_as_percent_of_the_clean": {"r²SCAN": 0, "PBEsol": -1, "LAK": -3, "PBEsol+SOC": 1}, "agreement": "The change is within our margin of 3% in every method.", "in_r²SCAN": {"guest's_neighbours_within_1.25_times_its_shortest_bonds_A": {"W": [1.91, 2.0, 2.08, 2.19]}, "widening_over_the_clean_boundary_A": 0.09, "grains'_slide_from_the_start_A": 0.12, "largest_change_in_a_distance_under_3.5_A_from_the_start_A": 0.05, "guest's_Bader_charge_e": -0.47}, "notes_on_the_results": {"doubts": ["In r²SCAN and PBEsol and LAK and PBEsol+SOC this cell or the clean one lacks the second, refined self-consistent run, so their difference is less sure.", "In the transmission's longer slab r²SCAN leaves a force of 0.11 eV/Å on a relaxed atom."]}}], "the_boundary": {"about": "In r²SCAN, for the clean boundary in the periodic bicrystal. A bond joins atoms within 3.83 Å. An atom is disturbed if its neighbours lie, as a root mean square, over a tenth of the shortest bond from their places in either grain.", "lattice_constants_A": [3.169, 3.169, 3.169], "energy_J_m2": 2.531, "excess_volume_A3_per_A2": 0.29, "repeat's_area_A2": 18.8, "the_boundary's_plane_is": "no mirror or glide plane", "disturbed_atoms_per_nm2": 31.9, "net_bonds_missing_per_nm2": 5.3, "shortest_distances_A": {"bicrystal": {"W–W": 2.55}, "bulk": {"W–W": 2.74}}}, "structure_at_5.32_guests_per_nm2": {"guest's_place_among_the_atoms_between_counted_from_0": 10, "repeat_in_the_plane_A": [[2.7444, 0.0, 0.0], [-0.9148, 6.8458, 0.0]], "lower_crystal": {"fills_the_heights_below_A": 3.39, "vectors_A": [[2.7444, 0.0, 0.0], [-0.9148, 6.8458, 0.0], [-0.9148, 2.4449, 0.8469]], "atoms_A": [["W", 1.344, 4.626, 6.354]]}, "atoms_between_A": [["W", 0.43, 4.134, 3.814], ["W", -0.49, 6.579, 4.656], ["W", 2.253, 2.177, 5.505], ["W", 1.338, 4.617, 6.344], ["W", 1.337, 0.23, 7.198], ["W", 0.435, 2.665, 8.072], ["W", -0.492, 5.103, 8.851], ["W", 2.252, 0.712, 9.745], ["W", 1.376, 3.132, 10.645], ["W", 0.378, 5.563, 11.28], ["H", 0.061, 2.972, 12.142], ["W", 0.424, 1.108, 12.387], ["W", 1.301, 5.636, 13.664], ["W", 2.232, 3.109, 14.254], ["W", 0.381, 0.724, 15.218], ["W", 0.375, 5.094, 16.087], ["W", 1.31, 2.671, 16.857], ["W", 2.22, 0.229, 17.748], ["W", -0.526, 4.618, 18.589], ["W", 0.384, 2.18, 19.424], ["W", 0.382, 6.577, 20.28], ["W", 1.297, 4.129, 21.129], ["W", 2.211, 1.688, 21.975], ["W", -0.529, 6.089, 22.818]], "upper_crystal": {"fills_the_heights_above_A": 23.242, "vectors_A": [[-2.7444, 0.0, 0.0], [0.9148, -6.8458, 0.0], [0.9148, -2.4449, 0.8469]], "atoms_A": [["W", 0.382, 2.178, 19.431]]}}, "run_times": ["r²SCAN relaxation between two leads, in our DFT code, 2 runs (39 to 40 atoms): 52 to 160 s each on 16 vCPUs (AMD EPYC, AMD EPYC 9755).", "r²SCAN relaxation of a bicrystal and its third vector, in our DFT code, 2 runs (150 to 151 atoms): 224 to 349 s each on 32 vCPUs (AMD EPYC, AMD EPYC 9755).", "r²SCAN relaxation between two leads, in our DFT code (196 atoms): 601 s on 32 vCPUs (Intel Xeon).", "r²SCAN transmission in our DFT code (296 atoms): 829 s on one H100.", "PBEsol transmission in our DFT code (296 atoms): 764 s on one H100.", "LAK transmission in our DFT code, 2 runs (119 to 296 atoms): 228 to 929 s each on one H100.", "transmission in our DFT code, with no result as it ran out of memory: 167 s on one H100.", "PBEsol+SOC transmission in our DFT code, in which at least one calculation stopped for want of memory: 5 s on 32 vCPUs (Intel Xeon).", "PBEsol+SOC transmission in our DFT code, 3 runs (59 to 296 atoms): 335 to 8,948 s each on one H100.", "r²SCAN transmission in our DFT code, 2 runs (59 to 60 atoms): 1,277 to 1,675 s each on 16 vCPUs (AMD EPYC, AMD EPYC 9R45).", "PBEsol transmission in our DFT code, 2 runs (59 to 60 atoms): 1,211 to 1,369 s each on 16 vCPUs (AMD EPYC).", "LAK transmission in our DFT code, 2 runs (59 to 60 atoms): 1,856 to 3,850 s each on 16 vCPUs (AMD EPYC, Intel Xeon).", "r²SCAN relaxation of a bicrystal and its third vector, in our DFT code, 4 runs (30 to 61 atoms): 81 to 128 s each on 16 vCPUs (AMD EPYC, AMD EPYC 9755, Intel Xeon, Intel Xeon 6975P-C).", "r²SCAN relaxation between two leads, in our DFT code (79 atoms): 18 s on one H100.", "r²SCAN transmission in our DFT code (119 atoms): 2,993 s on 32 vCPUs (Intel Xeon).", "PBEsol transmission in our DFT code (119 atoms): 1,654 s on 32 vCPUs (AMD EPYC).", "PBEsol+SOC transmission in our DFT code (60 atoms): 5,965 s on 32 vCPUs (Intel Xeon)."]}